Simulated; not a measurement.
{"formula": "Na3Si17", "space_group": "Fd-3m", "property": "sound speeds, the Debye temperature, and rough estimates of the thermal conductivity", "method": {"name": "Christoffel's equation for sound, starting from the crystal as relaxed in rev-vdW-DF2", "program": "VASP 6.6.1", "run_in": "rev-vdW-DF2", "by_quantity": ["Debye temperature, longitudinal speed of sound, transverse speed of sound: rev-vdW-DF2, from the elastic constants"], "in_general": "The elastic constants, from strained cells in the ground state's own method, give the speeds and the Debye temperature. Cahill's model gives the conductivity of a glass, and Slack's formula a rough one for the crystal, with no scattering calculated and the anharmonicity guessed from Poisson's ratio. In our test on 51 measured crystals, with r²SCAN's elastic constants, Slack's was typically off by a factor of 2.6, either way. The ground state's own program gives the stresses. Our own scripts fit the elastic constants to them, and apply the published formulas."}, "caution": "Some of these results are doubtful; see the notes after them.", "structure": {"origin_choice": 2, "cell": {"a": 14.762}, "sites": [["Na", "8a", 0.125, 0.125, 0.125], ["Na", "16d", 0.5, 0.5, 0.5], ["Si", "8b", 0.375, 0.375, 0.375], ["Si", "32e", 0.2821, 0.2821, 0.2821], ["Si", "96g", 0.0674, 0.0674, 0.8712]], "relaxed_in": "rev-vdW-DF2", "starting_structure": "a measured one from the Crystallography Open Database"}, "values": {"longitudinal_sound_speed_of_a_polycrystal_in_km/s": 7.74, "shear_sound_speed_of_a_polycrystal_in_km/s": 4.45, "Debye_mean_of_the_sound_speeds_in_km/s": 4.94, "highest_sound_speed_in_any_direction_in_km/s": 7.74, "lowest_sound_speed_in_any_direction_in_km/s": 4.44, "acoustic_impedance_of_a_polycrystal_in_MRayl": 17.5, "Debye_temperature_from_the_elastic_constants_in_K": 541, "least_lattice_thermal_conductivity_at_300_K_by_Cahill's_model_in_W/(m_K)": 1.03, "lattice_thermal_conductivity_at_300_K_by_Slack's_formula_in_W/(m_K)": null}, "notes_on_the_results": {"notes": ["Sound, from the elastic constants by VASP's rev-vdW-DF2: in a polycrystal 7.74 km/s lengthwise and 4.45 in shear, from a bulk modulus of 75.5 GPa, a shear modulus of 44.7 GPa and a density of 2.26 g/cm³. Its acoustic impedance is 17.5 MRayl.", "The three waves' speeds in km/s are 7.73, 4.46 and 4.46 along a. Over all directions they range from 4.44 to 7.74.", "Debye temperature: 541 K, from a mean speed of 4.94 km/s, which is over the single crystal's directions and weights the slowest waves most.", "Cahill's model gives 1.03 W/(m K) at 300 K for the conductivity that its lattice would have as a glass, which is roughly the least that it could have.", "In rev-vdW-DF2 it is a metal, whose electrons carry and scatter heat, so Slack's estimate is left out.", "A strain moves atoms by up to 0.16 Å, so a constant may depend on the strain's size."]}, "run_times": {"this_calculation": ["The learned potential PET-OMat, finite-difference Hessian to precondition DFT's relaxation, 3 runs (40 atoms): 11 to 13 s each on 4 vCPUs (AMD EPYC), summing to 35 s.", "VASP, rev-vdW-DF2 relaxation in a fixed cell for the elastic constants, 3 runs (40 atoms, 6×6×6 k-mesh): from 5.8 min (2 steps) to 45 min (7 steps) on 32 vCPUs (AMD EPYC), summing to 73 min.", "VASP, rev-vdW-DF2 single point for the elastic constants (40 atoms, 6×6×6 k-mesh): 3.6 min on 32 vCPUs (AMD EPYC).", "Together these used 41 vCPU-hours."]}}